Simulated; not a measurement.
{"formula": "KTl2TbCl6", "space_group": "P2_1/c", "property": "electric field gradients and quadrupole couplings", "method": {"name": "r²SCAN+rVV10", "program": "our DFT code", "known_error": "In our tests on 74 crystals, 83 quadrupole couplings of various elements lay typically 10% from the measured ones, and within 25% four times in five, though small ones can be far off."}, "notes": ["The gradients are for atoms at rest. Vzz is the tensor's principal value of largest size. A coupling is the size of eQVzz/h, for the isotope's tabulated quadrupole moment Q (Stone, IAEA, INDC(NDS)-0833, 2021). A site's number counts its element's sites in the structure's order.", "Spin–orbit coupling is left out, which can move the gradients at and beside Tl. In our tests it moved some heavy elements' by next to nothing, and Bi's in Bi₂Se₃ by over half.", "We haven't compared a gradient at Tl with measurement, so the known error doesn't cover it.", "Any hyperfine field from the 4f moments of Tb is left out.", "The remaining notes are on the crystal's structure and ground state.", "Tb is calculated as trivalent, with its 4f electrons held in the core, so their moment and levels are left out. Its PAW file is pslibrary's, regenerated with an added f projector that was set by agreement with VASP.", "The gap in r²SCAN+rVV10 is usually too narrow, but the 4f levels that are left out, above all Pr's and Tb's, can really lie inside a wide gap, and make the real one narrower still.", "With spin–orbit coupling a gap in r²SCAN+rVV10 is usually too narrow, so it needn't be nearer the real one than the gap without.", "The ground state's values with spin–orbit coupling are our DFT code's without it, plus the changes that VASP finds in r²SCAN, since our DFT code can't add it with our PAW files that hold 4f electrons in the core."], "caution": "The crystal's structure or ground state is in some doubt; see the notes after the results.", "values": {"sites": {"K": {"Vzz_1e21_V_per_m2": 1.06, "asymmetry": 0.28, "isotope": "39K", "quadrupole_coupling_size_MHz": 1.55, "highest_NQR_line_MHz": 0.786}, "Tl": {"Vzz_1e21_V_per_m2": 4.1, "asymmetry": 0.65}, "Tb": {"Vzz_1e21_V_per_m2": null}, "Cl1": {"Vzz_1e21_V_per_m2": 1.79, "asymmetry": 0.53, "Vzz_axis": "towards a neighbouring Tb", "isotope": "35Cl", "quadrupole_coupling_size_MHz": 3.53, "highest_NQR_line_MHz": 1.85}, "Cl2": {"Vzz_1e21_V_per_m2": 3.4, "asymmetry": 0.6, "Vzz_axis": "towards a neighbouring Tb", "isotope": "35Cl", "quadrupole_coupling_size_MHz": 6.71, "highest_NQR_line_MHz": 3.55}, "Cl3": {"Vzz_1e21_V_per_m2": -2.89, "asymmetry": 0.36, "Vzz_axis": "at 89° to its shortest bond (to Tb)", "isotope": "35Cl", "quadrupole_coupling_size_MHz": 5.7, "highest_NQR_line_MHz": 2.91}}}, "structure": {"cell": {"a": 7.139, "b": 8.081, "c": 12.381, "beta": 121.58}, "sites": [["K", "2a", 0, 0, 0], ["Tl", "4e", 0.2068, 0.0848, 0.7437], ["Tb", "2d", 0.5, 0, 0.5], ["Cl", "4e", 0.1449, 0.164, 0.4554], ["Cl", "4e", 0.2765, 0.7185, 0.4324], ["Cl", "4e", 0.3955, 0.0514, 0.2637]], "relaxed_in": "r²SCAN+rVV10", "starting_structure": "a calculated one from the Alexandria database"}, "ground_state": {"method": "r²SCAN+rVV10", "program": "our DFT code", "energy_above_hull_meV_per_atom": 31, "magnetic_order_without_4f_moments": "none"}, "notes_on_the_results": {"notes": ["In 10²¹ V/m², Vzz comes out as +1.09 (asymmetry 0.03) at Tb. That isn't given as a value, since the 4f electrons are frozen as a round shell, which leaves out their own gradient.", "By Löwdin's projections, Cl1's p orbital along the axis of Vzz holds 1.82 electrons, and the two across it 1.84 each on average; Cl2's p orbital along the axis of Vzz holds 1.79 electrons, and the two across it 1.87 each on average; Cl3's p orbital along the axis of Vzz holds 1.88 electrons, and the two across it 1.81 each on average. These counts move charge from anions to cations, so they compare only between sites with like neighbours, and to about 0.03 electron. In our tests an imbalance of under 0.2 electron followed the gradient poorly.", "The remaining notes are on the crystal's structure and ground state.", "The ground state's band edges weren't searched for again with spin–orbit coupling, so its gap with that may be too wide."]}, "run_times": {"this_property": ["Our DFT code, r²SCAN+rVV10 single point with electric field gradients (20 atoms, 72 k-points): 18 s on 16 vCPUs (Intel Xeon).", "Our DFT code, r²SCAN+rVV10 single point (20 atoms, 72 k-points): 36 s on 16 vCPUs (Intel Xeon).", "Together these used 14 vCPU-minutes."]}}